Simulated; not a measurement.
{"material": "amorphous In₉₅Ge₅ oxide", "family": "amorphous oxide semiconductors", "design": {"base": "In", "second": "Ge", "second_percent": 5, "third": null, "third_percent": 0, "fourth": null, "fourth_percent": 0}, "nominal_atomic_percent": {"Ge": 1.98, "In": 37.62, "O": 60.4}, "method": "One cell of this glass, which learned potentials quenched from the melt and DFT then relaxed. One cell's values scatter about the glass's. Springs kept the hot anions from pairing. So fast a quench leaves more disorder than a real glass has, and the composition may really crystallise or unmix. VASP then calculated the cells in r²SCAN+rVV10 at one k-point, without spin. A learned potential proposes how the ions follow a strain or a field, and directions in which it slides are pinned. That can leave one cell's modulus a fifth too high. The moduli are Voigt's averages, an upper bound. Neighbours are counted within 1.32 times the cation's usual distance to its three nearest anions, and their means are over the cations. The mean bond length averages each kind of bond's median. The formation energy is from the elements' crystals and molecules, with no correction. The electrons' responses are plain r²SCAN's. The spectrum is of independent electrons on a finer mesh, with the empty bands raised by HSE06's shift. Tauc's line is fitted where α is 30,000 to 200,000 per cm, and no gap is given where it ends well below the cells' lowest transitions. The index is at 633 nm, from ε∞ in a finite field, with that spectrum's dispersion.", "check_against_measurements": {"summary": "Against measurements on dense films and bulk glasses of oxides and oxynitrides, this method's mean error, and its root-mean-square error in a change, were: density 1% low and 5% (45 cases); Young's modulus 18% low and 21% (29 cases); index 1% high and 3% (34 cases); dielectric constant κ 3% low and 37% (76 cases); Tauc gap 13% low and 23% (31 cases, and 1 with no value). Over amorphous materials of all sorts, they were 1% high and 2% for 50 bond lengths, and 1% high and 13% for 53 coordination numbers. No formation energy or thermal conductivity was compared.", "properties": {"density": {"bar": "met", "least_change_taken_as_resolved": "12%"}, "Young's modulus": {"bar": "missed, with an error in a change of 21% (23% among films), against a bar of 11% and 64% for predicting no change", "least_change_taken_as_resolved": "26%"}, "refractive index": {"bar": "missed, with an error in a change of 4.1% among films, against a bar of 3.5% and 19% for predicting no change", "least_change_taken_as_resolved": "7%"}, "dielectric constant κ": {"bar": "missed, with an error in a change of 37% (45% among films), against a bar of 15% and 90% for predicting no change", "least_change_taken_as_resolved": "57%"}, "mean bond length": {"bar": "missed, with an error in a change of 2.7% among films, against a bar of 2% and 22% for predicting no change", "least_change_taken_as_resolved": "4%"}, "mean coordination number": {"bar": "missed, with an error in a change of 13% (15% among films), against a bar of 10% and 69% for predicting no change", "least_change_taken_as_resolved": "17%"}}}, "atoms_in_the_cell": {"Ge": 2, "In": 38, "O": 61}, "density_g_per_cm3": 6.726, "youngs_modulus_gpa": 99.207, "mean_coordination": 5.475, "mean_bond_length_angstrom": 2.142, "formation_energy_ev_per_atom": -1.762, "bulk_modulus_gpa": 110.216, "shear_modulus_gpa": 36.744, "failures": [], "structure_from_the_learned_potential": {"cubic_cell_side_angstrom": 11.076, "positions_angstrom": {"Ge": [[10.27, 10.048, 7.957], [3.665, 10.93, 5.126]], "In": [[2.538, 0.674, 2.042], [8.113, 1.836, 1.379], [11.067, 2.81, 2.398], [8.781, 4.32, 10.362], [2.446, 2.93, 5.427], [1.804, 8.666, 6.501], [3.054, 8.314, 3.232], [8.943, 6.044, 7.215], [10.812, 9.964, 2.264], [4.252, 9.207, 8.185], [2.016, 0.597, 8.599], [5.077, 1.776, 7.113], [0.395, 4.649, 7.978], [3.391, 5.804, 5.945], [7.27, 10.246, 8.936], [9.199, 3.563, 4.82], [2.295, 3.308, 10.717], [0.459, 5.906, 4.495], [6.274, 4.772, 4.415], [5.279, 1.95, 3.479], [5.408, 4.265, 10.748], [3.271, 4.735, 2.413], [6.364, 7.121, 9.553], [8.66, 2.006, 7.869], [2.795, 9.032, 0.053], [5.82, 6.962, 1.955], [6.211, 8.355, 5.832], [2.978, 6.318, 9.529], [10.574, 7.515, 10.306], [0.119, 0.632, 5.415], [5.603, 10.177, 2.039], [9.259, 8.798, 5.113], [7.965, 0.69, 4.468], [6.129, 4.66, 7.411], [10.473, 0.913, 10.669], [4.899, 0.825, 10.527], [8.185, 9.344, 0.616], [9.241, 6.435, 2.28]], "O": [[2.922, 7.139, 7.513], [4.309, 8.015, 9.903], [9.705, 3.652, 8.573], [1.887, 10.444, 5.211], [7.005, 2.704, 4.475], [10.461, 4.99, 6.038], [8.094, 7.463, 6.069], [1.565, 7.498, 10.665], [1.507, 4.85, 9.671], [7.137, 3.153, 0.059], [5.439, 6.323, 5.8], [4.182, 2.662, 9.96], [3.193, 1.449, 4.027], [8.067, 8.435, 9.871], [2.252, 9.682, 8.284], [4.666, 3.749, 5.995], [4.09, 10.102, 3.578], [2.28, 4.765, 4.248], [6.672, 2.681, 7.992], [7.376, 9.783, 4.823], [9.977, 8.35, 1.202], [9.221, 1.688, 5.912], [4.179, 6.53, 3.181], [6.429, 10.568, 11.021], [7.774, 4.663, 6.011], [2.022, 7.366, 4.854], [2.949, 11.037, 10.624], [6.861, 0.686, 2.651], [0.537, 0.798, 1.643], [10.803, 8.915, 6.68], [1.016, 1.9, 9.799], [9.231, 11.053, 1.09], [5.299, 0.084, 8.514], [1.8, 9.55, 2.035], [9.867, 2.798, 0.52], [0.556, 2.444, 4.58], [7.36, 5.98, 3.082], [2.009, 3.07, 1.718], [4.916, 5.414, 8.955], [10.022, 10.527, 4.141], [10.311, 7.499, 3.802], [4.512, 1.004, 1.583], [4.174, 9.355, 6.051], [10.537, 6.539, 8.452], [5.276, 0.699, 5.339], [2.116, 4.35, 6.896], [6.419, 6.037, 0.248], [10.658, 9.76, 9.642], [8.649, 10.314, 7.35], [10.313, 4.713, 3.194], [3.034, 1.29, 6.852], [9.59, 5.909, 0.289], [6.208, 8.553, 7.941], [7.045, 8.652, 2.161], [0.097, 0.465, 7.525], [9.218, 2.127, 3.185], [7.606, 5.53, 8.778], [4.32, 8.58, 1.46], [3.562, 5.037, 0.372], [5.109, 3.901, 2.828], [8.656, 0.827, 9.541]]}}, "structure_relaxed_by_dft": {"cubic_cell_side_angstrom": 11.063, "positions_angstrom": {"Ge": [[10.259, 10.05, 7.946], [3.66, 10.922, 5.128]], "In": [[2.536, 0.693, 2.019], [8.103, 1.831, 1.379], [11.054, 2.813, 2.385], [8.769, 4.307, 10.347], [2.452, 2.927, 5.408], [1.797, 8.66, 6.501], [3.052, 8.306, 3.245], [8.935, 6.033, 7.203], [10.797, 9.954, 2.265], [4.243, 9.212, 8.193], [2.023, 0.608, 8.599], [5.071, 1.782, 7.11], [0.398, 4.634, 7.968], [3.378, 5.807, 5.936], [7.264, 10.235, 8.925], [9.176, 3.566, 4.798], [2.279, 3.311, 10.706], [0.449, 5.902, 4.482], [6.254, 4.766, 4.409], [5.279, 1.943, 3.477], [5.398, 4.258, 10.74], [3.261, 4.733, 2.414], [6.363, 7.114, 9.538], [8.648, 1.999, 7.853], [2.798, 9.022, 0.068], [5.813, 6.937, 1.955], [6.192, 8.351, 5.83], [2.972, 6.317, 9.517], [10.554, 7.504, 10.286], [0.123, 0.64, 5.4], [5.616, 10.15, 2.058], [9.237, 8.786, 5.103], [7.967, 0.683, 4.461], [6.119, 4.667, 7.4], [10.457, 0.901, 10.657], [4.909, 0.834, 10.528], [8.182, 9.324, 0.607], [9.225, 6.433, 2.262]], "O": [[2.899, 7.128, 7.508], [4.312, 8.008, 9.901], [9.692, 3.645, 8.555], [1.879, 10.422, 5.197], [7.001, 2.706, 4.467], [10.454, 4.977, 6.024], [8.077, 7.466, 6.083], [1.555, 7.503, 10.64], [1.496, 4.854, 9.667], [7.115, 3.141, 0.067], [5.43, 6.316, 5.809], [4.165, 2.659, 9.947], [3.195, 1.437, 4.019], [8.087, 8.416, 9.843], [2.239, 9.679, 8.288], [4.654, 3.729, 5.968], [4.114, 10.073, 3.592], [2.27, 4.761, 4.24], [6.664, 2.692, 7.987], [7.352, 9.766, 4.801], [9.978, 8.336, 1.192], [9.222, 1.695, 5.899], [4.185, 6.515, 3.21], [6.414, 10.524, 11.012], [7.762, 4.662, 6.002], [2.003, 7.362, 4.849], [2.953, 11.034, 10.628], [6.86, 0.677, 2.649], [0.534, 0.797, 1.636], [10.782, 8.911, 6.668], [1.009, 1.906, 9.788], [9.212, 11.036, 1.094], [5.289, 0.098, 8.513], [1.799, 9.534, 2.042], [9.858, 2.794, 0.506], [0.568, 2.444, 4.556], [7.357, 5.936, 3.063], [2.017, 3.058, 1.721], [4.903, 5.406, 8.945], [10.002, 10.518, 4.137], [10.283, 7.492, 3.796], [4.518, 1.0, 1.585], [4.157, 9.341, 6.06], [10.535, 6.534, 8.432], [5.283, 0.696, 5.348], [2.122, 4.333, 6.893], [6.422, 6.026, 0.245], [10.641, 9.773, 9.64], [8.634, 10.327, 7.327], [10.307, 4.718, 3.169], [3.031, 1.277, 6.836], [9.591, 5.891, 0.281], [6.202, 8.555, 7.938], [7.061, 8.612, 2.161], [0.107, 0.479, 7.514], [9.213, 2.124, 3.176], [7.601, 5.523, 8.774], [4.328, 8.556, 1.47], [3.558, 5.045, 0.379], [5.097, 3.893, 2.811], [8.631, 0.823, 9.532]]}}, "run_times": ["melt and quench on the learned potential PET-MAD-S 1.6, 6 runs (101 atoms): 2,696 to 5,294 s each on 16 vCPUs (AMD EPYC, Intel Xeon).", "r²SCAN+rVV10 relaxation in VASP, 5 runs (101 atoms): 759 to 4,600 s each on 16 vCPUs (AMD EPYC, Intel Xeon).", "r²SCAN response to a field in VASP, 3 runs (101 atoms): 1,320 to 3,219 s each on 16 vCPUs (AMD EPYC, Intel Xeon).", "r²SCAN+rVV10 force constants in VASP, 3 runs (101 atoms): 1,331 to 1,507 s each on 16 vCPUs (AMD EPYC, Intel Xeon).", "r²SCAN+rVV10 elastic constants in VASP, 5 runs (101 atoms): 2,114 to 3,311 s each on 16 vCPUs (AMD EPYC, Intel Xeon).", "HSE06 levels in VASP, 3 runs (101 atoms): 249 to 417 s each on 16 vCPUs (AMD EPYC, Intel Xeon).", "r²SCAN optical spectrum in VASP, 3 runs (101 atoms): 1,136 to 2,401 s each on 16 vCPUs (AMD EPYC, Intel Xeon)."]}